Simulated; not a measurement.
{"formula": "AcON", "space_group": "C2/m", "property": "effective masses", "method": {"name": "r²SCAN without spin–orbit coupling or phonons, as the bare bands' conductivity masses, averaged over each edge's carriers at 300 K", "program": "The DFT code and BoltzTraP2 26.3.1", "known_error": "We have no test on magnets, whose masses depend strongly on the functional."}, "notes": ["A carrier's mass is the harmonic mean over directions.", "The distance to the next band is the least at one k-point, among the states within 0.1 eV of the edge.", "The moments are held in their order, which a real crystal may have lost at 300 K. Another order, even of nearly the same energy, can halve or double a heavy mass.", "The remaining notes are on the crystal's structure and ground state.", "r²SCAN can choose the wrong magnetic order, or give one to a crystal that really has none."], "caution": "Some of these results are doubtful; see the notes after them.", "values": {"electron_mass_mₑ": 1.0, "electron_masses_by_direction_mₑ": {"at 3° from the normal to the bc plane": 0.47, "along b": 1.8, "at 3° from c": 4.2}, "electron_density_of_states_mass_mₑ": 2.8, "effective_density_of_conduction_states_at_300_K_per_cm3": 1.2e+20, "distance_to_the_next_conduction_band_of_its_spin_eV": 0.0, "hole_mass_mₑ": 1.7, "hole_masses_by_direction_mₑ": {"along b": 0.83, "at 18° from a": 2.3, "at 18° from the normal to the ab plane": 7.1}, "hole_density_of_states_mass_mₑ": 1.9, "effective_density_of_valence_states_at_300_K_per_cm3": 6.5e+19, "distance_to_the_next_valence_band_of_its_spin_eV": 0.14}, "structure": {"cell": {"a": 7.164, "b": 4.16, "c": 7.054, "beta": 84.43}, "sites": [["Ac", "4i", 0.1488, 0, 0.728], ["O", "4i", 0.1822, 0, 0.3743], ["N", "4i", 0.0643, 0.5, 0.0537]], "relaxed_in": "r²SCAN", "starting_structure": "a calculated one from the Alexandria database"}, "ground_state": {"method": "r²SCAN", "program": "dft", "energy_above_hull_meV_per_atom": 0, "magnetic_order": "antiferromagnetic"}, "notes_on_the_results": {"notes": ["The gap of these bands, 0.97 eV, is well under HSE06's, 1.96, so their edges may be other states than the real ones, or have other shapes.", "The magnetic cell is twice as large as the crystal's primitive cell. That folds the bands, so the next band can be the same one, brought from another wavevector.", "The remaining notes are on the crystal's structure and ground state.", "Where a spin is spread over several atoms, as here, the gap in r²SCAN was typically about half of HSE06's in our tests."]}, "run_times": {"this_property": ["r²SCAN single point with band energies, 5 runs (12 atoms, 200 k-points, spin-polarised): from 30 s (bands at 86 k-points) to 68 s (bands at 295 k-points) on 16 vCPUs, summing to 4.2 min.", "BoltzTraP2, band interpolation and Boltzmann transport (12 atoms, 8 bands, 613 irreducible k-points): 11 s on 4 vCPUs (AMD EPYC).", "Together these used 68 vCPU-minutes."]}}